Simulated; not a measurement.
{"formula": "Sr3Bi5", "space_group": "Fdd2", "property": "relaxed structure and formation energy", "method": {"name": "r²SCAN+rVV10", "program": "dft"}, "notes": ["A learned potential took the relaxation's first steps, and DFT finished it. No distortion of lower symmetry was looked for, except any that an order of spins or orbitals brings, so the crystal may be unstable against one.", "The hull is built from a list of measured and predicted phases of these elements, in the same method. Most of those were relaxed by a learned potential and then loosely by DFT, which in a few left the potential's cell as it was.", "Without spin–orbit coupling, which lowers free atoms of Tl, Pb, Bi and Po, the cohesive energy is too high.", "The states at the Fermi level are averaged over about 0.1 eV.", "A label such as Sr1 counts that element's sites, in the structure's order.", "The formation energy is relative to fcc Sr (ferromagnetic in r²SCAN+rVV10, unlike the real metal; the moments lower that metal by about 8 meV per Sr atom) and rhombohedral Bi.", "Our list of phases has no other structure of this formula, so none was compared."], "values": {"formation_energy_eV_per_atom": -0.765, "energy_above_hull_meV_per_atom": 41, "cohesive_energy_eV_per_atom": 3.09, "band_gap_eV": 0.0, "states_at_fermi_level_per_eV_per_atom": 0.5, "unenhanced_sommerfeld_coefficient_mJ_per_K2_per_mol_of_atoms": 1.18, "density_g_per_cm3": 7.64, "volume_Å3_per_atom": 35.53, "magnetic_order": "none", "formation_energy_with_spin_orbit_eV_per_atom": -0.761, "band_gap_with_spin_orbit_eV": 0.0, "states_at_fermi_level_with_spin_orbit_per_eV_per_atom": 0.46, "dimensions_of_bonding": 3, "is_polar": true, "nearest_neighbours_Å": {"Bi–Bi": 3.18, "Sr–Bi": 3.45}, "neighbours": {"Sr1": "10 Bi (8 at 3.46 to 3.69 and 2 at 4.30 Å)", "Sr2": "10 Bi at 3.45 to 4.24 Å", "Bi1": "4 Bi (2 at 3.20 and 2 at 3.44 Å) and 6 Sr (2 at 3.46, 2 at 3.55 and 2 at 4.01 Å)", "Bi2": "3 Bi (1 at 3.18, 1 at 3.20 and 1 at 3.26 Å) and 6 Sr at 3.53 to 3.74 Å", "Bi3": "4 Bi at 3.18 to 3.44 Å and 6 Sr (4 at 3.45 to 3.56 and 2 at 4.24 to 4.30 Å)"}, "lowest_mixture_of_other_formulas": [{"formula": "Sr2Bi3", "space_group": "Pnna", "share_of_atoms": 0.625, "formation_energy_eV_per_atom": -0.855, "structure_is_from": "the Materials Project"}, {"formula": "SrBi2", "space_group": "P2_1/m", "share_of_atoms": 0.375, "formation_energy_eV_per_atom": -0.726, "structure_is_by_analogy": true}], "energy_above_that_mixture_meV_per_atom": 41}, "structure": {"cell": {"a": 6.817, "b": 20.488, "c": 16.279}, "sites": [["Sr", "8a", 0, 0, 0], ["Sr", "16b", 0.0225, 0.1692, 0.5122], ["Bi", "8a", 0, 0, 0.465], ["Bi", "16b", 0.0063, 0.165, 0.0901], ["Bi", "16b", 0.0797, 0.1923, 0.9]], "relaxed_in": "r²SCAN+rVV10", "before_relaxation": {"source": "a calculated one from the Alexandria database", "space_group": "Fdd2", "cell": {"a": 6.923, "b": 20.726, "c": 16.425}, "sites": [["Sr", "8a", 0, 0, 0], ["Sr", "16b", 0.0234, 0.17, 0.5118], ["Bi", "8a", 0, 0, 0.4664], ["Bi", "16b", 0.0062, 0.1653, 0.0911], ["Bi", "16b", 0.0793, 0.1915, 0.8991]]}}, "notes_on_the_results": {"notes": ["The values with spin–orbit coupling rest on a further run, with no atom moved. All the others leave it out. The coupling's change in the states at the Fermi level is only rough, above all near a band's edge, since its tetrahedra aren't corrected for the bands' curvature.", "The relaxed crystal is itself among the listed phases, one from Alexandria.", "No moments survive from a start with parallel spins."], "on_the_method": {"known_error": "On compounds with a large volume per atom in our tests, it missed measured formation enthalpies by 0.06 eV per atom and volumes by 1.7% on average. Its competing phases and elements may have used any of our builds. Put on one zero, their energies agreed within 0.13 meV per atom in nine of ten, but about one magnetic run in fifty ended in another state."}}, "run_times": {"relaxation_and_ground_state": ["The learned potential PET-MAD, first guess at the structure, which DFT may not use (16 atoms): 14 s on 4 vCPUs (AMD EPYC).", "r²SCAN+rVV10 single point (16 atoms, 24 k-points, spin-polarised): 29 s on 4 vCPUs (AMD EPYC).", "r²SCAN+rVV10 single point, 2 runs (16 atoms, 75 k-points, light settings): 7 s and 18 s (spin-polarised) on 16 vCPUs (AMD EPYC).", "r²SCAN+rVV10 relaxation, 2 runs (16 atoms): 29 s (81 k-points, 8 steps) and 45 s (192 k-points, 6 steps) on 16 vCPUs (AMD EPYC).", "r²SCAN+rVV10 single point with band energies (16 atoms, 81 k-points, bands at 95 k-points): 34 s on 16 vCPUs (AMD EPYC).", "r²SCAN+rVV10 single point with density of states (16 atoms, 45 k-points, 360-point k-mesh for the density of states): 22 s on 16 vCPUs (AMD EPYC).", "r²SCAN+rVV10+SOC single point with density of states (16 atoms, 45 k-points, 360-point k-mesh for the density of states): 55 s on 16 vCPUs (AMD EPYC).", "Together these used 59 vCPU-minutes."]}}